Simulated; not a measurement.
{"formula": "Ge", "space_group": "Fd-3m", "property": "orbital make-up of the electronic states", "method": {"name": "r²SCAN, with Löwdin's projections of the states", "program": "our DFT code", "known_error": "In our tests on 61 crystals, our DFT code and VASP agreed within 0.05 eV on a centre and 1 point on a share nine times in ten, but another choice of orbitals often changes a share by 10 to 60% of itself, and typically moves a centre by 0.1 eV, or by 0.3 for an early metal's d and 0.7 for a metal's p."}, "notes": ["Our DFT code projects the states on free atoms' orbitals, made orthogonal by Löwdin's method, and our own script averages over energy, so counts and shares are approximate.", "A shell's centre is the mean energy of the middle 80% of its filled states, over all its element's atoms, and its marks are the means around their 10% and 90% points. Its count includes its share of the bonds, so a formally empty shell has one too.", "Energies are from the valence-band top, and states are counted down to −17 eV. A shell may have gaps between its marks, so its centre is a mean and needn't be a level. Weight in a distant band can pull a mark far out, and the centre too.", "The shares of the highest filled and the lowest empty state are means over any states that are degenerate with them. Those within 0.3 eV can differ, since a flatter band nearby can outweigh that state.", "The rest of the states lies in shells that aren't named, such as most elements' outer s, or in no orbital, as between the atoms."], "caution": "The crystal's structure or ground state is in some doubt; see the notes after the results.", "structure": {"origin_choice": 2, "cell": {"a": 5.673}, "sites": [["Ge", "8a", 0.125, 0.125, 0.125]], "relaxed_in": "r²SCAN", "starting_structure": "a measured one from the Crystallography Open Database"}, "values": {"filled_shells": {"Ge 4s": {"electrons_per_atom": 1.3, "centre_eV": -9.35, "lower_mark_eV": -12.1, "upper_mark_eV": -5.1}, "Ge 4p": {"electrons_per_atom": 2.7, "centre_eV": -3.82, "lower_mark_eV": -9.3, "upper_mark_eV": -1.5}}, "shares_within_0.3_eV_of_the_valence_band_top_percent": {"Ge 4p": 98, "the rest": 2}, "shares_within_0.3_eV_of_the_conduction_band_bottom_percent": {"Ge 4s": 60, "Ge 4p": 38, "the rest": 3}, "shares_of_the_highest_filled_state_percent": {"Ge 4p": 98, "the rest": 2}, "shares_of_the_lowest_empty_state_percent": {"Ge 4s": 99, "the rest": 1}}, "ground_state": {"method": "r²SCAN", "program": "our DFT code", "energy_above_hull_meV_per_atom": 0, "magnetic_order": "none"}, "notes_on_the_results": {"notes": ["The remaining notes are on the crystal's structure and ground state.", "In r²SCAN, a gap as narrow as this crystal's is often half the real one, or less."]}, "run_times": {"this_property": ["Our DFT code, r²SCAN single point with density of states (2 atoms, 9×9×9 k-mesh, 17×17×17 k-mesh for the density of states): 2 s on 4 vCPUs (AMD EPYC)."]}}